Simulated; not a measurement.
{"formula": "KHfS3", "space_group": "C2/c", "property": "orbital make-up of the electronic states", "method": {"name": "r²SCAN+rVV10, with Löwdin's projections of the states", "program": "our DFT code", "known_error": "In our tests on 61 crystals, our DFT code and VASP agreed within 0.05 eV on a centre and 1 point on a share nine times in ten, but another choice of orbitals often changes a share by 10 to 60% of itself, and typically moves a centre by 0.1 eV, or by 0.3 for an early metal's d and 0.7 for a metal's p."}, "notes": ["Our DFT code projects the states on free atoms' orbitals, made orthogonal by Löwdin's method, and our own script averages over energy, so counts and shares are approximate.", "A shell's centre is the mean energy of the middle 80% of its filled states, over all its element's atoms, and its marks are the means around their 10% and 90% points. Its count includes its share of the bonds, so a formally empty shell has one too.", "Energies are from the valence-band top, and states are counted down to −17 eV. A shell may have gaps between its marks, so its centre is a mean and needn't be a level. Weight in a distant band can pull a mark far out, and the centre too.", "The shares of the highest filled and the lowest empty state are means over any states that are degenerate with them. Those within 0.3 eV can differ, since a flatter band nearby can outweigh that state.", "The rest of the states lies in shells that aren't named, such as most elements' outer s, or in no orbital, as between the atoms. Most metals' empty p shells aren't projected on, so their neighbours' counts and shares take in part of that weight.", "These states are calculated without spin–orbit coupling, which would split Hf 5d.", "The remaining notes are on the crystal's structure and ground state.", "The gap in r²SCAN+rVV10 is typically 20 to 30% too narrow, by our tests."], "structure": {"cell": {"a": 11.9, "b": 13.625, "c": 6.376, "beta": 91.52}, "sites": [["K", "8f", 0.1643, 0.0919, 0.3717], ["Hf", "4e", 0, 0.4241, 0.25], ["Hf", "4e", 0, 0.697, 0.25], ["S", "8f", 0.076, 0.1312, 0.8411], ["S", "8f", 0.1215, 0.3106, 0.4358], ["S", "8f", 0.1235, 0.4297, 0.9286]], "relaxed_in": "r²SCAN+rVV10", "starting_structure": "a calculated one from the Alexandria database"}, "values": {"filled_shells": {"K 3p": {"electrons_per_atom": 6.0, "centre_eV": -13.05, "lower_mark_eV": -13.2, "upper_mark_eV": -12.8}, "Hf 5d": {"electrons_per_atom": 2.6, "centre_eV": null, "lower_mark_eV": null, "upper_mark_eV": -1.3}, "S 3p": {"electrons_per_atom": 4.7, "centre_eV": -2.25, "lower_mark_eV": -4.1, "upper_mark_eV": -0.4}}, "shares_within_0.3_eV_of_the_valence_band_top_percent": {"S 3p": 95, "Hf 5d": 2, "the rest": 3}, "shares_within_0.3_eV_of_the_conduction_band_bottom_percent": {"Hf 5d": 70, "S 3p": 20, "the rest": 10}, "shares_of_the_highest_filled_state_percent": {"S 3p": 97, "Hf 5d": 1, "the rest": 3}, "shares_of_the_lowest_empty_state_percent": {"Hf 5d": 68, "S 3p": 19, "the rest": 13}}, "ground_state": {"method": "r²SCAN+rVV10", "program": "our DFT code", "energy_above_hull_meV_per_atom": 33, "magnetic_order": "none"}, "notes_on_the_results": {"notes": ["Part of Hf 5d lies far down, among the s bands, which pull its lower mark down to −11.4 eV, and can pull its centre too, which comes out at −3.57 eV, so neither is given as a value.", "The highest energy at which K 3p holds most of the states is −12.73 eV, with no empty range between that and the next filled states."]}, "run_times": {"this_property": ["Our DFT code, r²SCAN+rVV10 single point with density of states (20 atoms, 36 k-points, 441-point k-mesh for the density of states): 75 s on 16 vCPUs (Intel Xeon)."]}}